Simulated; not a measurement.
{"formula": "Gd3In5O12", "space_group": "Ia-3d", "property": "magnetic ground state among collinear orders", "method": {"name": "r²SCAN", "program": "dft", "known_error": "On compounds whose moments are Gd's in our tests, it told rightly whether a magnet has a net moment or is an antiferromagnet in 74 of 88, and gave a net moment to 14 of the 68 antiferromagnets. Its competing phases and elements may have used any of our builds. Put on one zero, their energies agreed within 0.13 meV per atom in nine of ten, but about one magnetic run in fifty ended in another state."}, "notes": ["The moments are spins alone, and a site's is that within a sphere whose radius is about 0.4 of its atom's shortest bond.", "The gap of an oxide of Zn, Cd, In or tetravalent Sn in r²SCAN is often half the real one."], "caution": "Some of these results are doubtful; see the notes after them.", "structure": {"cell": {"a": 13.089}, "sites": [["Gd", "24c", 0.125, 0, 0.25], ["In", "16a", 0, 0, 0], ["In", "24d", 0.375, 0, 0.25], ["O", "96h", 0.0216, 0.0628, 0.6519]], "relaxed_in": "r²SCAN", "starting_structure": "a calculated one from the Alexandria database"}, "values": {"magnetic_order": "ferromagnetic", "kind_of_order_is_decided_in_this_method": false, "net_moment_μB_per_formula_unit": 21.0, "magnetisation_T": 0.87, "site_moments_μB": {"Gd": 6.91}}, "ground_state": {"method": "r²SCAN", "program": "dft", "energy_above_hull_meV_per_atom": 82}, "notes_on_the_results": {"notes": ["The lowest orders that were compared lie within 1 meV per magnetic atom of each other, so in this method the crystal would order only below about 10 K, if at all, unless other pairs of spins couple more strongly.", "The magnetic order is undecided, since the lowest states are too close to rank with confidence. One of them has a net moment of 7.0 μB per formula unit, and the values are for another.", "This is the lowest state found from 22 collinear starts. With the full k-points, and relaxed only where that promised a gain, the best other state, in which the share of Gd–Gd pairs that are opposed is 2/3 at 4.01 Å, 1/3 at 6.12 Å and 1/3 at 7.32 Å, lies within 0.1 meV per Gd of it. The gap depends on the order: in r²SCAN and on the same k-points, another state, with a net moment of 7.0 μB per formula unit, has a gap that is 0.06 eV wider."]}}